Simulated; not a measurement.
{"formula": "Sr2PdZn2", "space_group": "Amm2", "property": "Bader charges", "method": {"name": "r²SCAN, with Bader's analysis of the density", "program": "our DFT code", "known_error": "In our tests on over 100 crystals, our DFT code's and VASP's mean charges of an element differed by 0.01 e in the median, and by about 0.3 e at most, in perchlorates, where our DFT code's match a calculation with all the electrons."}, "notes": ["Sites are numbered by element in the order of the structure's list, and are given only where an element's atoms differ by 0.05 e or more.", "A Bader charge is not an oxidation state: in a salt it's usually smaller, and in an alloy it also counts how the atoms share the space.", "Our own script averages the atoms' charges, and gives any maximum of the density on a bond between two like atoms of a non-metal or metalloid to those atoms.", "Electrons between the atoms, as in an electride, count as an atom's unless the density has a maximum there."], "values": {"mean_charges_e": {"Sr": 1.29, "Pd": -1.23, "Zn": -0.68}, "charges_of_unlike_sites_e": {"Zn1": -0.82, "Zn2": -0.53}, "mean_basin_volumes_Å3": {"Sr": 21.0, "Pd": 29.4, "Zn": 29.1}}, "structure": {"cell": {"a": 4.328, "b": 4.283, "c": 13.978}, "sites": [["Sr", "2a", 0, 0, 0], ["Sr", "2a", 0, 0, 0.2581], ["Pd", "2b", 0.5, 0, 0.4338], ["Zn", "2b", 0.5, 0, 0.6251], ["Zn", "2b", 0.5, 0, 0.8246]], "relaxed_in": "r²SCAN", "starting_structure": "a calculated one from the Alexandria database"}, "ground_state": {"method": "r²SCAN", "program": "our DFT code", "energy_above_hull_meV_per_atom": 50, "magnetic_order": "none"}, "notes_on_the_results": {"notes": ["The remaining notes are on the crystal's structure and ground state.", "Another structure of this formula, one from Alexandria in space group C2/m, lies 41 meV per atom below the crystal."]}, "run_times": {"this_property": ["Our DFT code, r²SCAN single point with Bader charges (5 atoms, 672 k-points): 28 s on 4 vCPUs (AMD EPYC)."]}}